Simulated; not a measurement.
{"formula": "BaSrOSe", "space_group": "Pca2_1", "property": "electric field gradients and quadrupole couplings", "method": {"name": "r²SCAN+rVV10", "program": "dft", "known_error": "In our tests on 74 crystals, 83 quadrupole couplings of various elements lay typically 10% from the measured ones, and within 25% four times in five, though small ones can be far off."}, "notes": ["The gradients are for atoms at rest. Vzz is the tensor's principal value of largest size. A coupling is the size of eQVzz/h, for the isotope's tabulated quadrupole moment Q (Stone, IAEA, INDC(NDS)-0833, 2021).", "The remaining notes are on the crystal's structure and ground state.", "The gap in r²SCAN+rVV10 is typically 20 to 30% too narrow, by our tests."], "caution": "Some of these results are doubtful; see the notes after them.", "structure": {"cell": {"a": 6.875, "b": 10.425, "c": 6.65}, "sites": [["Ba", "4a", 0.004, 0.1636, 0], ["Sr", "4a", 0.1058, 0.5745, 0.0966], ["O", "4a", 0.0786, 0.5949, 0.4551], ["Se", "4a", 0.011, 0.156, 0.4944]], "relaxed_in": "r²SCAN+rVV10", "starting_structure": "a calculated one from the Open Quantum Materials Database"}, "values": {"sites": {"Ba": {"Vzz_1e21_V_per_m2": -9.74, "asymmetry": 0.51, "isotope": "137Ba", "quadrupole_coupling_size_MHz": 55.6, "highest_NQR_line_MHz": 29.0}, "Sr": {"Vzz_1e21_V_per_m2": 10.3, "asymmetry": 0.12, "isotope": "87Sr", "quadrupole_coupling_size_MHz": 75.8, "highest_NQR_line_MHz": 12.6}, "O": {"Vzz_1e21_V_per_m2": -0.92, "asymmetry": 0.89, "Vzz_axis": "towards a neighbouring Sr", "isotope": "17O", "quadrupole_coupling_size_MHz": 0.566, "highest_NQR_line_MHz": 0.153}, "Se": {"Vzz_1e21_V_per_m2": 2.88, "asymmetry": 0.63}}}, "ground_state": {"method": "r²SCAN+rVV10", "program": "dft", "energy_above_hull_meV_per_atom": 152, "magnetic_order": "none"}, "notes_on_the_results": {"notes": ["By Löwdin's projections, O's p orbital along the axis of Vzz holds 1.67 electrons, and the two across it 1.66 each on average. These counts move charge from anions to cations, so they compare only between sites with like neighbours, and to about 0.03 electron. In our tests an imbalance of under 0.2 electron followed the gradient poorly.", "Where the asymmetry is near 1, Vzz's sign and axis say little."]}, "run_times": {"this_property": ["r²SCAN+rVV10 single point with electric field gradients (16 atoms, 90 k-points): 27 s on 16 vCPUs (AMD EPYC).", "r²SCAN+rVV10 single point (16 atoms, 90 k-points): 22 s on 16 vCPUs (AMD EPYC).", "Together these used 13 vCPU-minutes."]}}